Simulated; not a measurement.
{"film": "amorphous TeO₂", "guest": "Al", "charge": "+3", "method": "Plane-wave PAW DFT in our DFT code, at Γ, in fixed periodic cells with one added atom of the guest. Many starts were proposed by a learned potential, and r²SCAN found every structure here, with a cutoff of 330 eV, coarse grids and a held total spin. Energies are single points at those structures, with a free spin and the program's search for lower electronic states, in r²SCAN, r²SCAN+rVV10 and PBEsol at 570 eV, and in HSE06 and DD-PBE0 at 510 eV. (The cutoffs are smooth, and the program's warnings quote their upper ends, 10% higher.) Another method may prefer another site, spin or path than r²SCAN's. DD-PBE0 is PBE0 with 1/ε∞ of exact exchange, here 0.22. A full shell with a wide gap was tested for a magnetic state only in r²SCAN. There is no spin–orbit coupling, and no thermal or zero-point term. A cell's highest filled and lowest empty Kohn–Sham levels are given where they lie at the guest, shifted for its images, which can put them outside the gap.", "cells": "The film is modelled by 6 periodic cells, with no surface, which were chosen from 8 for a low energy and a wide gap. First the learned potential PET-MAD-S 1.6 quenched them from the melt at a median rate of about 50 K/ps, with springs to keep hot anions from pairing. r²SCAN, in an earlier build of our DFT code, then aged each by keeping whichever of over 100 local disturbances lowered it, and r²SCAN+rVV10 relaxed it to zero stress. This record uses 2 of them.", "check_against_measurements": "This film and charge haven't been checked. In the method's main check, which it missed, singly charged ions' barriers in SiO₂ and As₂Se₃ were about a quarter too low. Six looser comparisons were from 56% too low to 31% too high, and four disputed or doubtful measurements were missed by factors of 2 to 9.", "known_errors": "Cells' barriers scatter by a median 21% of their mean. A missed chain leaves a barrier too high, and a missed site too low. Searched twice as hard from another seed, 11 barriers under 2.8 eV moved by a mean of 7% (37% at worst). Higher ones are usually too high: 11 moved by a mean of 12% (39% at worst), mostly downwards. The RPA, at r²SCAN's structures, differed from 113 full shells' barriers by a mean of 4%, and VASP's r²SCAN from 14 barriers by 1%. In cells four times as large, 9 barriers at charge +1 moved by a mean of 1.4%, and 3 other saddles weren't found again. Real films have rarer and deeper traps, and other defects, than a few small cells do.", "film_alone": {"atoms_in_a_cell": {"O": 68, "Te": 34}, "density_g_per_cm3": 5.61, "r²SCAN_permittivity_at_Γ_as_a_median_of_three_cells": {"static": 24.56, "optical": 4.49}, "gap_at_Γ_eV": {"r²SCAN": 3.12, "r²SCAN+rVV10": 3.09, "PBEsol": 2.74, "HSE06": 3.91, "DD-PBE0": 4.42}}, "definitions": "A cell's barrier is the highest top on the lowest chain of hops found that takes the guest from its lowest site to a site at least 10 Å away, and counts from the lowest site. The search, in r²SCAN, pulled the guest from the low sites in many directions, ran elastic bands between some of them, converged the saddles that mattered, and relaxed to both sides of each. The other methods were run only at the first site and r²SCAN's one or two highest tops, so they can miss their own highest. It's that atom's own barrier, with no field and no other defect. The charge is the whole cell's, and the barrier has no correction for its images. The film's strain energy is that of its atoms as they stand, with the guest taken away, over the untouched film. Its lasting change compares the last site with the first, each emptied and relaxed. Two of the film's atoms count as bonded up to 0.33 Å over their covalent radii's sum, unless both are Si, Ge, B or P and they share two or more N, O or C neighbours. A bond is listed as broken or made only if their distance also changes by over 0.5 Å, and a metal's contacts with metals, Si or Ge aren't listed.", "this_charge's_mean_energy_over_the_stablest_at_mid-gap_eV": {"r²SCAN": 0.0, "HSE06": 0.0}, "mean_barrier_eV": {"r²SCAN": 2.98, "r²SCAN+rVV10": 2.99, "PBEsol": 3.0, "HSE06": 3.01, "DD-PBE0": 3.0}, "methods_spread_percent_of_r²SCAN's": 1, "methods_agree_on_the_cells'_order": true, "rates": {"about": "log₁₀ of the rate a second of such a move, from each method's mean barrier, with an assumed prefactor of 10¹³ a second, no field, and the film and the charge unchanged. An error of 0.2 eV is 1.5 powers of ten at 400 °C.", "100 °C": {"r²SCAN": -27.2, "r²SCAN+rVV10": -27.4, "PBEsol": -27.5, "HSE06": -27.7, "DD-PBE0": -27.5, "r²SCAN's_slowest_and_fastest_cells": [-32.6, -22.0]}, "400 °C": {"r²SCAN": -9.3, "r²SCAN+rVV10": -9.4, "PBEsol": -9.5, "HSE06": -9.5, "DD-PBE0": -9.5, "r²SCAN's_slowest_and_fastest_cells": [-12.3, -6.4]}}, "by_cell": {"cell 1": {"search": "6 paths that a learned potential proposed, 603 pulls (264 of them drawing together atoms of the film that had lost a bond) and 13 bands met 324 sites and 46 converged saddles, in 28,486 force calls, of which the last 7,777 gained little or nothing.", "barrier_eV": {"r²SCAN": 3.38, "r²SCAN+rVV10": 3.39, "PBEsol": 3.45, "HSE06": 3.35, "DD-PBE0": 3.35}, "r²SCAN": {"lowest_site": {"film's_bonds_changed": {"broken": {"Te–O": 26}, "made": {"Te–O": 25}}, "neighbours_Å": "O 1.77, O 1.78, O 1.82, O 1.86, O 2.04", "guest's_Bader_charge_e": 2.58, "cell's_moment_μB": 0, "film's_strain_energy_eV": 5.55, "atoms_within_3.6_Å_of_the_guest_xyz": "O 0.21 -1.13 -1.34; O 0.95 -0.50 1.42; O -1.16 1.40 0.08; O 1.39 1.11 -0.54; O -1.64 -0.93 0.79; Te -2.60 0.64 1.14; Te -1.36 -2.08 -1.77; Te 3.16 0.48 -0.30; O -1.05 0.75 2.94; Te 0.09 -0.85 3.10; Te 1.45 2.26 1.90; O -0.59 -3.46 -0.39; O -1.60 -0.63 -3.14"}, "highest_top": {"distance_from_the_lowest_site_Å": 1.7, "film's_bonds_changed_since_then": {"broken": {"Te–O": 22}, "made": {"Te–O": 24}}, "neighbours_Å": "O 1.74, O 1.78, O 1.81, O 1.90, O 2.05", "guest's_Bader_charge_e": 2.6, "cell's_moment_μB": 0, "film's_strain_energy_eV": 7.6, "atoms_within_3.6_Å_of_the_guest_xyz": "O 1.74 -0.01 0.04; O -1.29 1.20 0.28; O -0.42 -1.41 -1.05; O -0.75 -0.92 1.48; O 0.19 1.16 -1.68; O 0.74 1.82 1.99; Te -2.07 0.20 2.26; Te -0.62 -3.03 -0.04; Te -1.91 2.15 -1.21; O -2.08 0.51 -2.38; Te -0.40 -0.11 -3.19; O 1.12 -3.06 0.68; Te 2.00 2.49 -1.11; Te 3.31 -0.60 0.80; O 1.68 -1.01 2.85; O -3.35 -0.37 0.81"}, "hops": [{"top_eV": 2.14, "top_is": "the highest point of a pull or a band, as no saddle converged", "neighbours_at_the_top_Å": "O 1.76, O 1.76, O 1.84, O 2.18, O 2.21", "next_site_eV": 0.06, "neighbours_there_Å": "O 1.75, O 1.76, O 1.76, O 1.78", "guest_moves_Å": 0.3, "film's_largest_move_Å": 0.4}, {"top_eV": 2.83, "neighbours_at_the_top_Å": "O 1.77, O 1.79, O 1.82, O 1.85, O 2.00", "next_site_eV": 0.25, "neighbours_there_Å": "O 1.77, O 1.80, O 1.82, O 1.84, O 2.05", "guest_moves_Å": 0.2, "film's_largest_move_Å": 4.7, "lesser_sites_passed": 6}, {"top_eV": 3.06, "top_is": "the highest point of a pull or a band, as no saddle converged", "neighbours_at_the_top_Å": "O 1.78, O 1.81, O 1.82, O 1.85, O 1.91", "next_site_eV": 0.49, "neighbours_there_Å": "O 1.76, O 1.79, O 1.82, O 1.84, O 2.03", "guest_moves_Å": 0.0, "film's_largest_move_Å": 3.0}, {"top_eV": 3.26, "top_is": "the highest point of a pull or a band, as no saddle converged", "neighbours_at_the_top_Å": "O 1.71, O 1.77, O 1.84, O 1.89, O 2.15", "next_site_eV": 0.57, "neighbours_there_Å": "O 1.75, O 1.77, O 1.80, O 1.95, O 1.97", "guest_moves_Å": 1.7, "film's_largest_move_Å": 3.2, "lesser_sites_passed": 8}, {"top_eV": 3.38, "top_is": "the highest point of a pull or a band, as no saddle converged", "neighbours_at_the_top_Å": "O 1.74, O 1.78, O 1.81, O 1.90, O 2.05", "next_site_eV": 1.33, "neighbours_there_Å": "O 1.76, O 1.77, O 1.85, O 1.92, O 1.97", "guest_moves_Å": 0.7, "film's_largest_move_Å": 2.0, "lesser_sites_passed": 2}, {"top_eV": 3.33, "neighbours_at_the_top_Å": "O 1.70, O 1.71, O 1.72, Te 2.81", "next_site_eV": 2.04, "neighbours_there_Å": "O 1.81, O 1.82, O 1.82, O 1.90, O 1.92", "guest_moves_Å": 10.3, "film's_largest_move_Å": 2.0, "lesser_sites_passed": 19}], "film's_bonds_changed_at_the_end": {"broken": {"Te–O": 27}, "made": {"Te–O": 26}}, "lasting_change_in_the_film_eV": -0.3}}, "cell 2": {"search": "4 paths that a learned potential proposed, 382 pulls (160 of them drawing together atoms of the film that had lost a bond) and 15 bands met 234 sites and 44 converged saddles, in 20,408 force calls, of which the last 4,445 gained little or nothing.", "barrier_eV": {"r²SCAN": 2.59, "r²SCAN+rVV10": 2.59, "PBEsol": 2.54, "HSE06": 2.67, "DD-PBE0": 2.65}, "r²SCAN": {"lowest_site": {"film's_bonds_changed": {"broken": {"Te–O": 14}, "made": {"Te–O": 13}}, "neighbours_Å": "O 1.75, O 1.75, O 1.77, O 1.78", "guest's_Bader_charge_e": 2.59, "cell's_moment_μB": 0, "film's_strain_energy_eV": 5.55, "atoms_within_3.6_Å_of_the_guest_xyz": "O -1.17 1.29 -0.24; O 0.06 -1.06 -1.39; O 1.54 0.87 0.14; O -0.25 -0.75 1.59; O -2.46 -1.37 0.01; Te 2.23 1.43 1.80; Te -2.97 1.16 -0.77; Te -1.09 -1.22 -2.85; Te -1.53 -2.04 2.18; O -2.26 0.22 -2.51; O 2.17 -2.72 0.22"}, "highest_top": {"distance_from_the_lowest_site_Å": 4.7, "film's_bonds_changed_since_then": {"broken": {"Te–O": 16}, "made": {"Te–O": 13}}, "neighbours_Å": "O 1.70, O 1.70, O 1.70", "guest's_Bader_charge_e": 2.57, "cell's_moment_μB": 0, "film's_strain_energy_eV": 5.38, "atoms_within_3.6_Å_of_the_guest_xyz": "O 1.27 0.80 -0.80; O -1.19 0.71 0.99; O -0.14 -1.69 0.19; O -1.52 -0.20 -2.01; O 1.86 0.66 2.11; Te -2.29 2.17 0.62; Te 0.04 -0.84 -3.19; Te 1.02 -3.10 0.70; Te 1.57 2.31 -1.94; O 2.27 -2.56 -0.60; O -0.32 3.17 1.43; O 0.12 3.35 -1.24"}, "hops": [{"top_eV": 2.02, "top_is": "the highest point of a pull or a band, as no saddle converged", "neighbours_at_the_top_Å": "O 1.76, O 1.78, O 1.85, O 1.87, O 2.38", "next_site_eV": 1.01, "neighbours_there_Å": "O 1.73, O 1.75, O 1.77, O 1.77", "guest_moves_Å": 4.1, "film's_largest_move_Å": 2.5, "lesser_sites_passed": 10}, {"top_eV": 2.59, "neighbours_at_the_top_Å": "O 1.70, O 1.70, O 1.70", "next_site_eV": 1.01, "neighbours_there_Å": "O 1.78, O 1.78, O 1.86, O 1.87, O 1.90", "guest_moves_Å": 3.2, "film's_largest_move_Å": 1.8, "lesser_sites_passed": 6}, {"top_eV": 1.88, "neighbours_at_the_top_Å": "O 1.75, O 1.77, O 1.81, O 1.83", "next_site_eV": 0.42, "neighbours_there_Å": "O 1.84, O 1.87, O 1.88, O 1.91, O 1.98, O 2.02", "guest_moves_Å": 2.2, "film's_largest_move_Å": 1.7, "lesser_sites_passed": 2}, {"top_eV": 1.63, "top_is": "the highest point of a pull or a band, as no saddle converged", "neighbours_at_the_top_Å": "O 1.75, O 1.76, O 1.78, O 1.81", "next_site_eV": 0.7, "neighbours_there_Å": "O 1.79, O 1.83, O 1.84, O 1.85, O 1.87", "guest_moves_Å": 0.4, "film's_largest_move_Å": 1.9}, {"top_eV": 1.64, "neighbours_at_the_top_Å": "O 1.80, O 1.81, O 1.86, O 1.88, O 2.07, O 2.32", "next_site_eV": 0.23, "neighbours_there_Å": "O 1.80, O 1.81, O 1.85, O 1.86, O 1.90", "guest_moves_Å": 1.6, "film's_largest_move_Å": 2.8, "lesser_sites_passed": 4}, {"top_eV": 2.45, "neighbours_at_the_top_Å": "O 1.72, O 1.76, O 1.78, O 1.81", "next_site_eV": 1.46, "neighbours_there_Å": "O 1.81, O 1.81, O 1.82, O 1.84, O 1.90", "guest_moves_Å": 2.8, "film's_largest_move_Å": 2.1, "lesser_sites_passed": 4}], "film's_bonds_changed_at_the_end": {"broken": {"Te–O": 21}, "made": {"Te–O": 20}}, "lasting_change_in_the_film_eV": 0.3}}}, "doubts": ["Some of these results are doubtful; see the notes after them."], "notes_on_the_results": {"doubts": ["The highest top in cell 1 is the highest point of a pull or a band, as no saddle converged, so it's rough.", "In the single step over the highest top in cell 1, one of the film's atoms moves 1.6 Å, and the guest only 0.2 Å. That may be what frees the guest, or a lower chain may avoid it."]}, "run_times": ["further relaxations at one charge, in r²SCAN at the searches' cutoff, in our DFT code, 2 runs (103 atoms): 1,747 to 2,551 s each on 8 vCPUs (AMD EPYC).", "a stretch of the search for hops, in r²SCAN at the searches' cutoff, in our DFT code, 8 runs (103 atoms): 1,995 to 7,887 s each on 8 vCPUs (AMD EPYC, Intel Xeon).", "searches for saddles and their ends with a learned potential, and not DFT, 4 runs (103 atoms): 339 to 860 s each on one shared H100.", "saddles from proposed paths, in r²SCAN at the searches' cutoff, in our DFT code, 2 runs (103 atoms): 5,893 to 6,086 s each on 8 vCPUs (AMD EPYC).", "a stretch of the search for hops, in r²SCAN at the searches' cutoff, in our DFT code, 8 runs (103 atoms): 2,715 to 9,246 s each on 16 vCPUs (AMD EPYC, Intel Xeon, Intel Xeon 6975P-C, Intel Xeon Platinum 8488C).", "single points in r²SCAN, with the search for lower states, in our DFT code, 8 runs (102 to 103 atoms): 138 to 656 s each on 8 vCPUs (AMD EPYC, AMD EPYC 9755, Intel Xeon).", "single points in r²SCAN, then r²SCAN+rVV10, then PBEsol, with the search for lower states, in our DFT code, 6 runs (103 atoms): 78 to 266 s each on 8 vCPUs (AMD EPYC, Intel Xeon).", "single points in HSE06, then DD-PBE0, with the search for lower states, in our DFT code, 3 runs (103 atoms): 21 to 25 s each on one H100.", "relaxations of the film with the guest taken out, in r²SCAN at the searches' cutoff, in our DFT code, 2 runs (102 atoms): 686 to 2,059 s each on 4 vCPUs (Intel Xeon).", "bands that could complete a lower chain, in r²SCAN at the searches' cutoff, in our DFT code (103 atoms): 35 s on one H100.", "single points in HSE06, then DD-PBE0, with the search for lower states, in our DFT code, 3 runs (103 atoms): 300 to 1,420 s each on 16 vCPUs (AMD EPYC 9755, Intel Xeon)."]}